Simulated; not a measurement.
{"formula": "Mg16GaAl12", "space_group": "I-43m", "property": "Bader charges", "method": {"name": "r²SCAN, with Bader's analysis of the density", "program": "our DFT code", "known_error": "In our tests on over 100 crystals, our DFT code's and VASP's mean charges of an element differed by 0.01 e in the median, and by about 0.3 e at most, in perchlorates, where our DFT code's match a calculation with all the electrons."}, "notes": ["A Bader charge is not an oxidation state: in a salt it's usually smaller, and in an alloy it also counts how the atoms share the space.", "Our own script averages the atoms' charges, and gives any maximum of the density on a bond between two like atoms of a non-metal or metalloid to those atoms.", "Electrons between the atoms, as in an electride, count as an atom's unless the density has a maximum there."], "structure": {"cell": {"a": 10.456}, "sites": [["Mg", "8c", 0.1664, 0.1664, 0.1664], ["Mg", "24g", 0.1431, 0.1431, 0.4565], ["Ga", "2a", 0, 0, 0], ["Al", "24g", 0.0912, 0.0912, 0.7233]], "relaxed_in": "r²SCAN", "starting_structure": "a calculated one from the Materials Project"}, "values": {"mean_charges_e": {"Mg": 1.36, "Ga": -0.43, "Al": -1.78}, "mean_basin_volumes_Å3": {"Mg": 8.4, "Ga": 22.4, "Al": 34.6}}, "ground_state": {"method": "r²SCAN", "program": "our DFT code", "energy_above_hull_meV_per_atom": 31, "magnetic_order": "none"}, "notes_on_the_results": {"notes": ["The remaining notes are on the crystal's structure and ground state.", "Another structure of this formula, one from the Materials Project in space group Cm, lies 18 meV per atom below the crystal."]}, "run_times": {"this_property": ["Our DFT code, r²SCAN single point with Bader charges (29 atoms, 6×6×6 k-mesh): 30 s on 16 vCPUs (Intel Xeon)."]}}